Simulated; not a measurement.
{"step": "MoOCl3* + AlH3* → AlH3Cl* + MoOCl2*", "face": "Mo(110)", "about": "Part of a network of reactions for the thermal atomic layer deposition of Mo on itself. The slab was cut from the crystal at rev-vdW-DF2's lattice (a = 3.149 Å), and is 6.7 Å thick, with its lowest 50% of atoms held. In rev-vdW-DF2's tests of this slab with Cl, CO and an adatom, a finer k-mesh than the energies' moved an energy of adsorption by up to 0.03 eV (1.5%), a wider cell (where the site was the same) by 0.02 eV (0.8%), and more held layers by 0.02 eV (0.9%), where the percentages are of those energies' mean size. ", "method": "Plane-wave PAW DFT in our DFT code. rev-vdW-DF2 made the structures and vibrations, from starts that learned potentials proposed, and r²SCAN+rVV10, optB88-vdW and RPBE are single points on those structures. optB88-vdW is close kin to rev-vdW-DF2, so their agreement shows little, and RPBE has no dispersion, so it binds large fragments too weakly. A star marks what is adsorbed. Each fragment is alone in its cell on a clean face, where a film that grows is crowded and rough. Energies are electronic, with no zero-point energy unless they say so. The slab is Mo64, with its lowest 32 atoms held, in a cell of 1.12 nm² by 25 Å, with a dipole correction. Its k-mesh is 2×2 shifted for structures and 3×3 for energies, which are extrapolated from a Gaussian smearing of 0.2 eV. Each energy had a search for lower electronic states. rev-vdW-DF2's also tested for a magnet, and the other methods have spin only where it found one. Wavenumbers are with the slab held still, so by the reduced mass the stretch of a bond to one of its atoms is too low, by up to about half where that atom is much the lighter. Reactants and products are each at their lowest found, and apart, from runs that aren't among those timed here. For a metal complex that any cycle doses, a whole silane, H2, O2, O3 and N2O, that is only among the forms in which it lands from the gas. Atoms count as bonded within 1.22 times the sum of their covalent radii plus 0.1 Å, and hollows of different stacking aren't told apart.", "search": "The learned potential PET-MAD began 36 scans and 80 guesses with the bonds half made, and refined the lowest. Another learned potential climbed from 32 copies of the lowest tops. DFT tried 1 of the lowest paths, and a lower one may exist. Moves between sites and conformers are taken to be faster than the step. One calculator jumped between all these structures, which is the likely cause of any warning on its trajectory's energy.", "known_errors": ["Against 15 barriers of small molecules on Ru, Rh, Ir and NiAl, derived from measurements (three are those of functionals that match molecular beams, one of them RPBE), the mean absolute error was 0.41 eV (46% of the mean size) in rev-vdW-DF2, 0.50 (55%) in r²SCAN+rVV10, 0.35 (39%) in optB88-vdW and 0.16 (18%) in RPBE. On average rev-vdW-DF2 put the 7 from the gas 0.56 eV (77%) too low, the 5 splittings on the surface 0.29 eV (31%) too low and the 3 recombinations 0.28 eV (22%) too high. In rev-vdW-DF2, 29 differences between them of over 0.2 eV (0.87 on average) were 58% off, and 86% had the right sign. So rev-vdW-DF2 missed our pass mark (0.2 eV and 25%, with differences under 50% off and 85% right in sign). RPBE met it. Trends between faces are barely tested. No measured case had a halogen, a precursor or a large ligand, or was on Mo or a silicide.", "In all 26 whole reactions that were checked against tabulated enthalpies (of metal halides, carbonyls and RuO₄), all four methods put the way from the gaseous precursor to the film too far uphill, by a mean 1.6 to 1.9 eV a molecule (47% to 57% of the mean size). Their spread doesn't show this error, and how it's shared among the steps is unknown.", "A random 162 steps were searched again on PET-MAD alone, about three times as hard and from another seed. In rev-vdW-DF2 its top was over 0.1 eV lower (about 14% of a typical barrier) in 24, and that much higher in 11. Only 10 of the lower ones were converged saddles that lead to the products, and those were at most 0.5 eV lower.", "As a test of the program alone, VASP made r²SCAN+rVV10 single points on the same structures for 1099 steps of smaller fragments without spin. Its barriers differed from our DFT code's by a mean 0.004 eV (0.6% of their mean size), and by at most 0.03."], "outcome": "On the lowest proposed path DFT couldn't converge this step's saddle, so the barrier is only an estimate, which may be too high or too low. The top is no stationary point: DFT relaxed it with its reacting coordinates held where PET-MAD's path was highest, and with springs on any other bond within the adsorbate that was about to part. ", "reaction_energy_eV": {"rev-vdW-DF2": 0.14, "r²SCAN+rVV10": 0.2, "optB88-vdW": 0.11, "RPBE": -0.33, "range": "0.53 eV, 272% of their mean size (0.09 eV without RPBE)", "signs": "differ, but only by RPBE's"}, "in_rev-vdW-DF2": {"apart": {"MoOCl3*": "Mo to 4 Mo; Cl to 3 Mo; Cl to 2 Mo (×2); O to 3 Mo", "AlH3*": "Al to 3 Mo; H to 1 Mo (×2)", "AlH3Cl*": "Al to 3 Mo; H to 1 Mo (×2); H to 3 Mo", "MoOCl2*": "Mo to 4 Mo; Cl to 1 Mo (×2); O to 3 Mo"}, "at_the_top": {"bonds_to_the_slab_Å": {"Mo1–Mo(s)": [2.42, 2.61, 2.64, 3.23], "Cl2–Mo(s)": [2.54, 2.65, 2.83], "Cl3–Mo(s)": [2.67, 2.7], "Cl4–Mo(s)": [2.66, 2.69], "O5–Mo(s)": [2.1, 2.14, 2.15], "Al6–Mo(s)": [2.61, 2.63, 2.66], "H7–Mo(s)": [1.88], "H8–Mo(s)": [1.9, 2.07], "H9–Mo(s)": [1.95]}, "own_bonds_Å": {"Mo1–Cl3": 2.54, "Mo1–Cl4": 2.45, "Mo1–O5": 2.15, "Al6–H7": 1.78, "Al6–H8": 1.89, "Al6–H9": 1.72}, "bader_charge_e": -2.42, "bader_charges_e": {"Mo1": 0.73, "Cl2": -0.63, "Cl3": -0.61, "Cl4": -0.58, "O5": -1.11, "Al6": 1.57, "H7": -0.58, "H8": -0.56, "H9": -0.63}, "work_function_eV": {"clean": 4.84, "with_it": 4.33}, "d_band_centre_of_the_bonded_atoms_when_clean_eV": -0.21, "largest_move_of_a_slab_atom_Å": 0.17, "wavenumbers_cm-1": "62i 60 88 108 114 121 143 150 167 182 205 207 241 244 270 328 378 392 404 448 704 786 930 995 1222 1270 1338"}}, "notes": ["Past the top further bonds part, to give AlH2Cl* + MoOCl* + Cl* + H*, so the path doesn't end at the equation's products, and any backward rate follows only from detailed balance."], "doubts": ["Some of these results are doubtful; see the notes after them."], "notes_on_the_results": {"doubts": ["AlH3Cl* is 0.12 eV higher in rev-vdW-DF2 in the lowest pose found with no bond past the usual limit."]}, "run_times": ["a search for a fragment's poses with the learned potential PET-MAD (69 atoms): 358 s on 16 vCPUs (AMD EPYC).", "a search for a step's saddles with the learned potential PET-MAD (73 atoms): 2,228 s on 16 vCPUs (AMD EPYC).", "rev-vdW-DF2 search for a saddle and its ends in our DFT code, with the learned potential PET-MAD choosing the steps (73 atoms): 9,574 s on 16 vCPUs (Intel Xeon).", "rev-vdW-DF2 relaxation of a slab in our DFT code (64 atoms): 29 s on 16 vCPUs (AMD EPYC).", "rev-vdW-DF2 single point on a slab in our DFT code, with a search for lower electronic states, 3 runs (64 to 73 atoms): 20 to 660 s each on 16 vCPUs (AMD EPYC).", "r²SCAN+rVV10 single point on a slab in our DFT code, with a search for lower electronic states, 2 runs (64 to 73 atoms): 166 to 196 s each on 16 vCPUs (AMD EPYC).", "optB88-vdW single point on a slab in our DFT code, with a search for lower electronic states, 2 runs (64 to 73 atoms): 41 to 88 s each on 16 vCPUs (AMD EPYC).", "RPBE single point on a slab in our DFT code, with a search for lower electronic states, 2 runs (64 to 73 atoms): 45 to 115 s each on 16 vCPUs (AMD EPYC, Intel Xeon).", "searches for saddles and their ends with a learned potential, and not DFT (73 atoms): 15 s on one shared H100.", "rev-vdW-DF2 force constants of an adsorbate by finite differences in our DFT code, 2 runs (73 atoms): 333 to 447 s each on 16 vCPUs (AMD EPYC)."]}